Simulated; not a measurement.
{"step": "SiCl3N(C(CH3)(NCH3))(CH3)* → Me-amd* + SiCl3*", "abbreviations": {"Me-amd": "N,N'-dimethylacetamidinate, C4H9N2"}, "face": "CoSi(100)", "about": "Part of a network of reactions for the thermal atomic layer deposition of CoSi on itself. The slab was cut from the crystal at rev-vdW-DF2's lattice (a = 4.419 Å), and is 7.5 Å thick, with its lowest 50% of atoms held and Co and Si outermost. In rev-vdW-DF2 it had the lowest surface energy, by only 1 to 3%, of 29 endings of 6 low-index faces that aren't polar, each in its smallest cell, at chemical potentials midway between those of the film's equilibria with its two neighbouring solids. In rev-vdW-DF2's tests of this slab with Cl, CO and an adatom, a finer k-mesh than the energies' moved an energy of adsorption by up to 0.008 eV (0.5%), a wider cell (where the site was the same) by 0.005 eV (0.3%), and more held layers by 0.01 eV (0.7%), where the percentages are of those energies' mean size. The clean slab has no moment in rev-vdW-DF2, but r²SCAN+rVV10 has a magnetic state that is 20 meV an atom lower, which isn't used.", "method": "Plane-wave PAW DFT in our DFT code. rev-vdW-DF2 made the structures and vibrations, from starts that learned potentials proposed, and r²SCAN+rVV10, optB88-vdW and RPBE are single points on those structures. optB88-vdW is close kin to rev-vdW-DF2, so their agreement shows little, and RPBE has no dispersion, so it binds large fragments too weakly. A star marks what is adsorbed. Each fragment is alone in its cell on a clean face, where a film that grows is crowded and rough. Energies are electronic, with no zero-point energy unless they say so. The slab is Co64Si64, with its lowest 64 atoms held, in a cell of 1.56 nm² by 25 Å, with a dipole correction. Its k-mesh is 2×2 shifted for structures and 2×2 shifted for energies, which are extrapolated from a Gaussian smearing of 0.2 eV. Each energy had a search for lower electronic states. rev-vdW-DF2's also tested for a magnet, and the other methods have spin only where it found one. Wavenumbers are with the slab held still, so by the reduced mass the stretch of a bond to one of its atoms is too low, by up to about half where that atom is much the lighter. Reactants and products are each at their lowest found, and apart, from runs that aren't among those timed here. For a metal complex that any cycle doses, a whole silane, H2, O2, O3 and N2O, that is only among the forms in which it lands from the gas. Free molecules and solids were relaxed in rev-vdW-DF2 too, in cells and meshes of their own, and each method has one cutoff for them and the slab. Atoms count as bonded within 1.22 times the sum of their covalent radii plus 0.1 Å, and hollows of different stacking aren't told apart.", "search": "The learned potential PET-MAD began 18 scans and 40 guesses with the bonds half made, and refined the lowest, which it also tried at 24 other places. Another learned potential climbed from 32 copies of the lowest tops. DFT tried 4 of the lowest paths, and a lower one may exist. Moves between sites and conformers are taken to be faster than the step. One calculator jumped between all these structures, which is the likely cause of any warning on its trajectory's energy.", "known_errors": ["Against 15 barriers of small molecules on Ru, Rh, Ir and NiAl, derived from measurements (three are those of functionals that match molecular beams, one of them RPBE), the mean absolute error was 0.41 eV (46% of the mean size) in rev-vdW-DF2, 0.50 (55%) in r²SCAN+rVV10, 0.35 (39%) in optB88-vdW and 0.16 (18%) in RPBE. On average rev-vdW-DF2 put the 7 from the gas 0.56 eV (77%) too low, the 5 splittings on the surface 0.29 eV (31%) too low and the 3 recombinations 0.28 eV (22%) too high. In rev-vdW-DF2, 29 differences between them of over 0.2 eV (0.87 on average) were 58% off, and 86% had the right sign. So rev-vdW-DF2 missed our pass mark (0.2 eV and 25%, with differences under 50% off and 85% right in sign). RPBE met it. Trends between faces are barely tested. No measured case had a halogen, a precursor or a large ligand, or was on Mo or a silicide.", "A random 162 steps were searched again on PET-MAD alone, about three times as hard and from another seed. In rev-vdW-DF2 its top was over 0.1 eV lower (about 14% of a typical barrier) in 24, and that much higher in 11. Only 10 of the lower ones were converged saddles that lead to the products, and those were at most 0.5 eV lower.", "As a test of the program alone, VASP made r²SCAN+rVV10 single points on the same structures for 1099 steps of smaller fragments without spin. Its barriers differed from our DFT code's by a mean 0.004 eV (0.6% of their mean size), and by at most 0.03."], "outcome": "The top is a saddle that was converged on DFT's forces, with a negative curvature along its mode. DFT relaxations from its two sides gave the structures before and after it. Those could stop at 0.05 eV/Å, so either may be a shelf and no true minimum. It's the highest point of a path of several stages, not all of which DFT followed. The reactants are still whole on both sides of this saddle, so it only changes how they're bound. A further search went on from there towards the products, and its top lies 0.34 eV lower in rev-vdW-DF2.", "top_above_the_reactants_eV": {"rev-vdW-DF2": 0.2, "r²SCAN+rVV10": 0.24, "optB88-vdW": 0.26, "RPBE": 0.39, "range": "0.19 eV, 70% of their mean size (0.06 eV without RPBE)"}, "top_above_the_free_molecule_eV": {"rev-vdW-DF2": -1.07, "r²SCAN+rVV10": -1.27, "optB88-vdW": -1.13, "RPBE": 1.0, "range": "2.27 eV, 203% of their mean size (0.20 eV without RPBE)", "signs": "differ, but only by RPBE's"}, "reaction_energy_eV": {"rev-vdW-DF2": -1.64, "r²SCAN+rVV10": -1.63, "optB88-vdW": -1.59, "RPBE": -1.87, "range": "0.28 eV, 17% of their mean size (0.05 eV without RPBE)", "signs": "agree"}, "rates": {"about": "By transition-state theory, at kT/h over the highest in free energy of the top and the two sides, with no tunnelling, diffusion or count of equivalent paths. Where two fragments meet, a constant is per site, and is to be multiplied by both coverages. The adsorbate's atoms vibrate harmonically on a rigid slab, with imaginary modes and those under 50 cm⁻¹ raised to that, which understates the entropy of what is loosely bound.", "°C": [200, 300, 400], "forward": {"rev-vdW-DF2_zero_point_change_to_the_top_eV": -0.02, "rev-vdW-DF2_prefactor_over_the_top_at_300_°C_per_s": "1.0e+12", "log10_rate_constant_per_s": {"rev-vdW-DF2": [10.1, 10.4, 10.7], "r²SCAN+rVV10": [9.7, 10.1, 10.4], "optB88-vdW": [9.4, 9.9, 10.2], "RPBE": [8.1, 8.8, 9.3], "range": [2.0, 1.6, 1.4], "range_without_RPBE": [0.7, 0.5, 0.5]}}, "backward": {"rev-vdW-DF2_zero_point_change_to_the_top_eV": 0.0, "rev-vdW-DF2_prefactor_over_the_top_at_300_°C_per_s": "5.0e+11", "log10_rate_constant_per_s": {"rev-vdW-DF2": [-7.9, -4.5, -2.1], "r²SCAN+rVV10": [-8.3, -4.8, -2.4], "optB88-vdW": [-8.0, -4.6, -2.2], "RPBE": [-12.3, -8.1, -5.2], "range": [4.4, 3.6, 3.1], "range_without_RPBE": [0.4, 0.3, 0.3]}}, "from_the_gas": {"about": "Of an ideal gas that is trapped at every collision, and then either leaves or takes this step, on 15 sites a nm².", "collisions_per_site_and_s_at_10_Pa": [5400.0, 5000.0, 4600.0], "log10_chance_per_collision": {"rev-vdW-DF2": [0.0, 0.0, -0.2], "r²SCAN+rVV10": [0.0, 0.0, 0.0], "optB88-vdW": [0.0, 0.0, -0.1], "RPBE": [-18.7, -16.7, -15.2], "range": [18.7, 16.7, 15.2], "range_without_RPBE": [0.0, 0.0, 0.2]}}}, "in_rev-vdW-DF2": {"apart": {"SiCl3N(C(CH3)(NCH3))(CH3)*": "N to 1 Co; Cl to 1 Co", "Me-amd*": "N to 1 Co; N to 1 Si", "SiCl3*": "Cl to 1 Co; Si to 1 Co"}, "along_the_path": {"before": {"eV_against_the_top_on_the_structures_mesh": -0.2, "parting_N11–Si16_Å": 1.73, "bonded": "N to 1 Co; Cl to 1 Co"}, "top": {"eV_against_the_top_on_the_structures_mesh": 0.0, "parting_N11–Si16_Å": 1.75, "bonded": "N to 1 Co; Cl to 1 Co (×2)"}, "after": {"eV_against_the_top_on_the_structures_mesh": -1.01, "parting_N11–Si16_Å": 1.91, "bonded": "N to 1 Co; N to 1 Si; Si to 1 Co and 1 Si; Cl to 1 Co (×2)"}}, "at_the_top": {"bonds_to_the_slab_Å": {"N5–Co(s)": [1.97], "Cl17–Co(s)": [2.41], "Cl19–Co(s)": [2.39]}, "own_bonds_Å": {"C1–N5": 1.47, "N5–C6": 1.3, "C6–C7": 1.5, "C6–N11": 1.43, "N11–C12": 1.49, "N11–Si16": 1.75, "Si16–Cl17": 2.14, "Si16–Cl18": 2.09, "Si16–Cl19": 2.09}, "bader_charge_e": -0.16, "bader_charges_e": {"C1": 0.29, "N5": -1.08, "C6": 0.93, "C7": 0.02, "N11": -1.45, "C12": 0.28, "Si16": 2.7, "Cl17": -0.7, "Cl18": -0.72, "Cl19": -0.71}, "work_function_eV": {"clean": 4.79, "with_it": 3.98}, "d_band_centre_of_the_bonded_atoms_when_clean_eV": -1.05, "largest_move_of_a_slab_atom_Å": 0.19, "wavenumbers_cm-1": "110i 48 61 69 76 98 126 132 136 146 158 177 186 196 208 218 236 239 291 308 384 407 452 482 490 522 583 695 835 955 990 1020 1032 1075 1089 1114 1159 1220 1357 1375 1393 1403 1418 1423 1434 1439 1448 1523 2911 2921 2929 2987 2998 3009 3021 3041 3072", "structure_Å": "C1 0.00 0.00 2.57; H2 0.04 -0.24 3.64; H3 0.40 1.02 2.41; H4 0.64 -0.70 2.02; N5 -1.37 -0.11 2.04; C6 -2.31 0.31 2.84; C7 -2.03 1.05 4.12; H8 -1.19 1.74 4.00; H9 -1.77 0.34 4.93; H10 -2.90 1.61 4.46; N11 -3.66 -0.04 2.54; C12 -3.94 -1.48 2.72; H13 -3.12 -2.06 2.27; H14 -4.02 -1.72 3.80; H15 -4.87 -1.76 2.21; Si16 -5.03 1.05 2.76; Cl17 -6.92 0.17 2.25; Cl18 -5.46 1.17 4.80; Cl19 -4.37 3.00 2.41; Co(s) -1.47 -0.53 0.12; Co(s) -7.66 -0.46 0.04; Co(s) -4.62 2.58 0.07"}}, "notes": ["SiCl3N(C(CH3)(NCH3))(CH3)* is taken as it lands from the gas, with no full bond from its Si to the slab. A form with one may be much lower, and may be the one in which it lands on another face.", "Whatever has over nine atoms other than H is in a wider cell than the rest. Each energy is taken against its own cell's clean slab.", "In RPBE the reactant lies above the free molecule at this structure, so that method's rates here mean little."], "run_times": ["a search for a fragment's poses with the learned potential PET-MAD (147 atoms): 3,472 s on 16 vCPUs (Intel Xeon).", "a search for a step's saddles with the learned potential PET-MAD, 2 runs (147 atoms): 1,749 to 3,563 s each on 16 vCPUs (AMD EPYC, Intel Xeon).", "rev-vdW-DF2 search for a saddle and its ends in our DFT code, with the learned potential PET-MAD choosing the steps, 3 runs (147 atoms): 951 to 3,044 s each on 16 vCPUs (AMD EPYC, Intel Xeon).", "rev-vdW-DF2 relaxation of a slab in our DFT code (128 atoms): 64 s on 16 vCPUs (AMD EPYC).", "rev-vdW-DF2 single point on a slab in our DFT code, with a search for lower electronic states, 3 runs (128 to 147 atoms): 55 to 2,172 s each on 16 vCPUs (AMD EPYC).", "r²SCAN+rVV10 single point on a slab in our DFT code, with a search for lower electronic states, 2 runs (128 to 147 atoms): 196 to 209 s each on 16 vCPUs (AMD EPYC).", "optB88-vdW single point on a slab in our DFT code, with a search for lower electronic states, 2 runs (128 to 147 atoms): 63 to 71 s each on 16 vCPUs (AMD EPYC).", "RPBE single point on a slab in our DFT code, with a search for lower electronic states, 2 runs (128 to 147 atoms): 44 s each on 16 vCPUs (AMD EPYC).", "searches for saddles and their ends with a learned potential, and not DFT (147 atoms): 36 s on one shared H100.", "rev-vdW-DF2 force constants of an adsorbate by finite differences in our DFT code, 4 runs (147 atoms): 947 to 2,049 s each on 16 vCPUs (AMD EPYC, Intel Xeon)."]}